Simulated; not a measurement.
{"material": "Cd in Cu", "family": "solutes and stacking faults in copper", "design": {"metal": "Cu", "solute": "Cd"}, "subject": "A solute's effect on the intrinsic stacking fault of an fcc metal", "method": "The DFT code: r²SCAN with PAW at 420 eV and Gaussian smearing of 0.2 eV, extrapolated to none. Periodic stacks of six close-packed layers of four atoms, with and without an intrinsic fault, have their atoms relaxed in a fixed cell, on a mesh of 15×15×5 k-points, or 17×17×6 in Cu. A solute's volume comes from the stress in a cube of 108 atoms, which the learned potential PET-OMat relaxes first. It has 6×6×6 k-points, or 3×3×3 where a solute off centre leaves too little symmetry, which moved three solutes' volumes by 0.3 to 0.8 Å³. Solutes from Ti to Co, Nb to Ru and Ta to Os are given a starting spin. If PET-OMat finds that a rattle lowers any stack with the solute, all four start from its rattled minima. Those stacks, and the ones with spin in Ag or Au, have 11×11×4 k-points, or 13×13×5 in Cu. Those with Fe or Co have 9×9×3, which moved their unrelaxed slopes by under 0.2 mJ/m². They are also relaxed from four random fillings of that atom's d shell, and the lowest state counts.", "check_against_measurements": {"summary": "Six pure metals' faults were compared with the medians of electron microscopy's values (among them Cockayne 1971, Stobbs 1971, Jenkins 1972, Carter 1977, Mills 1989 and Balk 2001), and the ratio between two of them was about 30% off. Five solutes' slopes were 1.6 mJ/m² off for each at.%, against 2.7 for predicting no change: Sn in Ag (Ruff 1967), and in Cu, where ours were all steeper, Al (Carter 1977 and others), Mn (Phil. Mag. A 56, 161, 1987), Zn (Howie 1961) and Ge (J. Phys. Soc. Japan 18 Suppl. II, 118, 1963), the last two being single alloys of 8 to 10 at.% that we set against other studies' pure Cu. A sixth, Mg in Al (Kritzinger 1967), whose measured change is within its own error, was missed by 36. Those slopes took the pure metal as the zero. After tests in thicker stacks the third layer replaced it, and the same five are then 0.95 mJ/m² off, which is no fresh test. Differences between solutes were tested only within Cu, while nothing checks a solute in Au or the added volume.", "properties": {"slope of the stacking-fault energy": {"bar": "missed, with an error of 1.6 mJ/m² on five solutes in Cu and Ag, which is just at the bar and beats the 2.7 of predicting no change, though counting an imprecise measurement in Al would make both about 15, and the slope's zero has since been changed", "least_change_taken_as_resolved": "2.4 mJ/m² per at.%"}}}, "limits": "All is at 0 K. The solute takes the place of a metal atom and lies at random, so it doesn't gather at the fault, and whether it would dissolve or precipitate isn't tested. Each solute has six images of itself two bond lengths away in its layer, with their spins parallel. The third layer is the slope's zero, which leaves out whatever the solute does from afar, as by swelling the lattice. For six solutes in Cu, five of them picked since their third layer lay far from the pure metal's value, stacks of twelve layers gave slopes within 1.0 mJ/m² of these with their own farthest layer as the zero, and within 2.6 with the pure metal as the zero. All four slopes that were checked in Cu were 0.4 to 1.2 mJ/m² too negative, so the sign of a slope smaller than that is unsure. Lower states are sought only in the stacks with Fe or Co, from four other starts, which may miss one. Any other cell with spin starts from one state.", "values": [{"property": "volume that one dissolved atom adds", "value": 8.484, "unit": "Å³"}, {"property": "stacking-fault energy of the pure metal", "value": 51.074, "unit": "mJ/m²"}, {"property": "slope of the stacking-fault energy", "value": -2.861, "unit": "mJ/m² per at.%"}], "report": "Cu is fcc here, with a = 3.577 Å and a bulk modulus of 163 GPa.\nIn the grain, Cd (in place of one Cu, 12 neighbours at 2.61 Å and the next at 3.58) changes the volume by +8.48 Å³, or +74% of one Cu atom's. The learned potential PET-OMat relaxed that cell, and r²SCAN's forces on it were too small to ask for a further step.\nAt 0 K, the intrinsic stacking fault of pure Cu costs 51.1 mJ/m². With Cd as a quarter of the first, second or third layer from the fault, it costs 24.4, 43.7 or 52.0. In so thin a stack the solute's images can shift all three alike, so the third is taken as the zero. A random solution has the first two's differences from it on both sides of the fault, so each at.% changes the fault's energy by -2.86 mJ/m².", "cells": [{"cell": "clean grain", "dft_version": "0.2.0", "k_mesh": [6, 6, 6], "energy_eV": -716173.368090774, "stress_GPa": [[-0.0239, 0.0, -0.0], [0.0, -0.0239, -0.0], [-0.0, -0.0, -0.0239]], "total_site_moment_bohr_magnetons": 0.0, "start_made_by": "the ideal lattice", "start_angstrom": {"symbols": ["Cu", "Cu", "Cu", "Cu", "Cu", "Cu", "Cu", "Cu", "Cu", "Cu", "Cu", "Cu", "Cu", "Cu", "Cu", "Cu", "Cu", "Cu", "Cu", "Cu", "Cu", "Cu", "Cu", "Cu", "Cu", "Cu", "Cu", "Cu", "Cu", "Cu", "Cu", "Cu", "Cu", "Cu", "Cu", "Cu", "Cu", "Cu", "Cu", "Cu", "Cu", "Cu", "Cu", "Cu", "Cu", "Cu", "Cu", "Cu", "Cu", "Cu", "Cu", "Cu", "Cu", "Cu", "Cu", "Cu", "Cu", "Cu", "Cu", "Cu", "Cu", "Cu", "Cu", "Cu", "Cu", "Cu", "Cu", "Cu", "Cu", "Cu", "Cu", "Cu", "Cu", "Cu", "Cu", "Cu", "Cu", "Cu", "Cu", "Cu", "Cu", "Cu", "Cu", "Cu", "Cu", "Cu", "Cu", "Cu", "Cu", "Cu", "Cu", "Cu", "Cu", "Cu", "Cu", "Cu", "Cu", "Cu", "Cu", "Cu", "Cu", "Cu", "Cu", "Cu", "Cu", "Cu", "Cu", "Cu"], "cell": [[10.7304, 0.0, 0.0], [0.0, 10.7304, 0.0], [0.0, 0.0, 10.7304]], "positions": [[0.0, 0.0, 0.0], [0.0, 1.7884, 1.7884], [1.7884, 0.0, 1.7884], [1.7884, 1.7884, 0.0], [0.0, 0.0, 3.5768], [0.0, 1.7884, 5.3652], [1.7884, 0.0, 5.3652], [1.7884, 1.7884, 3.5768], [0.0, 0.0, 7.1536], [0.0, 1.7884, 8.942], [1.7884, 0.0, 8.942], [1.7884, 1.7884, 7.1536], [0.0, 3.5768, 0.0], [0.0, 5.3652, 1.7884], [1.7884, 3.5768, 1.7884], [1.7884, 5.3652, 0.0], [0.0, 3.5768, 3.5768], [0.0, 5.3652, 5.3652], [1.7884, 3.5768, 5.3652], [1.7884, 5.3652, 3.5768], [0.0, 3.5768, 7.1536], [0.0, 5.3652, 8.942], [1.7884, 3.5768, 8.942], [1.7884, 5.3652, 7.1536], [0.0, 7.1536, 0.0], [0.0, 8.942, 1.7884], [1.7884, 7.1536, 1.7884], [1.7884, 8.942, 0.0], [0.0, 7.1536, 3.5768], [0.0, 8.942, 5.3652], [1.7884, 7.1536, 5.3652], [1.7884, 8.942, 3.5768], [0.0, 7.1536, 7.1536], [0.0, 8.942, 8.942], [1.7884, 7.1536, 8.942], [1.7884, 8.942, 7.1536], [3.5768, 0.0, 0.0], [3.5768, 1.7884, 1.7884], [5.3652, 0.0, 1.7884], [5.3652, 1.7884, 0.0], [3.5768, 0.0, 3.5768], [3.5768, 1.7884, 5.3652], [5.3652, 0.0, 5.3652], [5.3652, 1.7884, 3.5768], [3.5768, 0.0, 7.1536], [3.5768, 1.7884, 8.942], [5.3652, 0.0, 8.942], [5.3652, 1.7884, 7.1536], [3.5768, 3.5768, 0.0], [3.5768, 5.3652, 1.7884], [5.3652, 3.5768, 1.7884], [5.3652, 5.3652, 0.0], [3.5768, 3.5768, 3.5768], [3.5768, 5.3652, 5.3652], [5.3652, 3.5768, 5.3652], [5.3652, 5.3652, 3.5768], [3.5768, 3.5768, 7.1536], [3.5768, 5.3652, 8.942], [5.3652, 3.5768, 8.942], [5.3652, 5.3652, 7.1536], [3.5768, 7.1536, 0.0], [3.5768, 8.942, 1.7884], [5.3652, 7.1536, 1.7884], [5.3652, 8.942, 0.0], [3.5768, 7.1536, 3.5768], [3.5768, 8.942, 5.3652], [5.3652, 7.1536, 5.3652], [5.3652, 8.942, 3.5768], [3.5768, 7.1536, 7.1536], [3.5768, 8.942, 8.942], [5.3652, 7.1536, 8.942], [5.3652, 8.942, 7.1536], [7.1536, 0.0, 0.0], [7.1536, 1.7884, 1.7884], [8.942, 0.0, 1.7884], [8.942, 1.7884, 0.0], [7.1536, 0.0, 3.5768], [7.1536, 1.7884, 5.3652], [8.942, 0.0, 5.3652], [8.942, 1.7884, 3.5768], [7.1536, 0.0, 7.1536], [7.1536, 1.7884, 8.942], [8.942, 0.0, 8.942], [8.942, 1.7884, 7.1536], [7.1536, 3.5768, 0.0], [7.1536, 5.3652, 1.7884], [8.942, 3.5768, 1.7884], [8.942, 5.3652, 0.0], [7.1536, 3.5768, 3.5768], [7.1536, 5.3652, 5.3652], [8.942, 3.5768, 5.3652], [8.942, 5.3652, 3.5768], [7.1536, 3.5768, 7.1536], [7.1536, 5.3652, 8.942], [8.942, 3.5768, 8.942], [8.942, 5.3652, 7.1536], [7.1536, 7.1536, 0.0], [7.1536, 8.942, 1.7884], [8.942, 7.1536, 1.7884], [8.942, 8.942, 0.0], [7.1536, 7.1536, 3.5768], [7.1536, 8.942, 5.3652], [8.942, 7.1536, 5.3652], [8.942, 8.942, 3.5768], [7.1536, 7.1536, 7.1536], [7.1536, 8.942, 8.942], [8.942, 7.1536, 8.942], [8.942, 8.942, 7.1536]]}, "relaxed_by_dft_angstrom": {"symbols": ["Cu", "Cu", "Cu", "Cu", "Cu", "Cu", "Cu", "Cu", "Cu", "Cu", "Cu", "Cu", "Cu", "Cu", "Cu", "Cu", "Cu", "Cu", "Cu", "Cu", "Cu", "Cu", "Cu", "Cu", "Cu", "Cu", "Cu", "Cu", "Cu", "Cu", "Cu", "Cu", "Cu", "Cu", "Cu", "Cu", "Cu", "Cu", "Cu", "Cu", "Cu", "Cu", "Cu", "Cu", "Cu", "Cu", "Cu", "Cu", "Cu", "Cu", "Cu", "Cu", "Cu", "Cu", "Cu", "Cu", "Cu", "Cu", "Cu", "Cu", "Cu", "Cu", "Cu", "Cu", "Cu", "Cu", "Cu", "Cu", "Cu", "Cu", "Cu", "Cu", "Cu", "Cu", "Cu", "Cu", "Cu", "Cu", "Cu", "Cu", "Cu", "Cu", "Cu", "Cu", "Cu", "Cu", "Cu", "Cu", "Cu", "Cu", "Cu", "Cu", "Cu", "Cu", "Cu", "Cu", "Cu", "Cu", "Cu", "Cu", "Cu", "Cu", "Cu", "Cu", "Cu", "Cu", "Cu", "Cu"], "cell": [[10.7304, 0.0, 0.0], [0.0, 10.7304, 0.0], [0.0, 0.0, 10.7304]], "positions": [[-0.0, -0.0, -0.0], [-0.0, 1.7884, 1.7884], [1.7884, -0.0, 1.7884], [1.7884, 1.7884, -0.0], [-0.0, -0.0, 3.5768], [-0.0, 1.7884, 5.3652], [1.7884, -0.0, 5.3652], [1.7884, 1.7884, 3.5768], [-0.0, -0.0, 7.1536], [-0.0, 1.7884, 8.942], [1.7884, -0.0, 8.942], [1.7884, 1.7884, 7.1536], [-0.0, 3.5768, -0.0], [-0.0, 5.3652, 1.7884], [1.7884, 3.5768, 1.7884], [1.7884, 5.3652, -0.0], [-0.0, 3.5768, 3.5768], [-0.0, 5.3652, 5.3652], [1.7884, 3.5768, 5.3652], [1.7884, 5.3652, 3.5768], [-0.0, 3.5768, 7.1536], [-0.0, 5.3652, 8.942], [1.7884, 3.5768, 8.942], [1.7884, 5.3652, 7.1536], [-0.0, 7.1536, -0.0], [-0.0, 8.942, 1.7884], [1.7884, 7.1536, 1.7884], [1.7884, 8.942, -0.0], [-0.0, 7.1536, 3.5768], [-0.0, 8.942, 5.3652], [1.7884, 7.1536, 5.3652], [1.7884, 8.942, 3.5768], [-0.0, 7.1536, 7.1536], [-0.0, 8.942, 8.942], [1.7884, 7.1536, 8.942], [1.7884, 8.942, 7.1536], [3.5768, -0.0, -0.0], [3.5768, 1.7884, 1.7884], [5.3652, -0.0, 1.7884], [5.3652, 1.7884, -0.0], [3.5768, -0.0, 3.5768], [3.5768, 1.7884, 5.3652], [5.3652, -0.0, 5.3652], [5.3652, 1.7884, 3.5768], [3.5768, -0.0, 7.1536], [3.5768, 1.7884, 8.942], [5.3652, -0.0, 8.942], [5.3652, 1.7884, 7.1536], [3.5768, 3.5768, -0.0], [3.5768, 5.3652, 1.7884], [5.3652, 3.5768, 1.7884], [5.3652, 5.3652, -0.0], [3.5768, 3.5768, 3.5768], [3.5768, 5.3652, 5.3652], [5.3652, 3.5768, 5.3652], [5.3652, 5.3652, 3.5768], [3.5768, 3.5768, 7.1536], [3.5768, 5.3652, 8.942], [5.3652, 3.5768, 8.942], [5.3652, 5.3652, 7.1536], [3.5768, 7.1536, -0.0], [3.5768, 8.942, 1.7884], [5.3652, 7.1536, 1.7884], [5.3652, 8.942, -0.0], [3.5768, 7.1536, 3.5768], [3.5768, 8.942, 5.3652], [5.3652, 7.1536, 5.3652], [5.3652, 8.942, 3.5768], [3.5768, 7.1536, 7.1536], [3.5768, 8.942, 8.942], [5.3652, 7.1536, 8.942], [5.3652, 8.942, 7.1536], [7.1536, -0.0, -0.0], [7.1536, 1.7884, 1.7884], [8.942, -0.0, 1.7884], [8.942, 1.7884, -0.0], [7.1536, -0.0, 3.5768], [7.1536, 1.7884, 5.3652], [8.942, -0.0, 5.3652], [8.942, 1.7884, 3.5768], [7.1536, -0.0, 7.1536], [7.1536, 1.7884, 8.942], [8.942, -0.0, 8.942], [8.942, 1.7884, 7.1536], [7.1536, 3.5768, -0.0], [7.1536, 5.3652, 1.7884], [8.942, 3.5768, 1.7884], [8.942, 5.3652, -0.0], [7.1536, 3.5768, 3.5768], [7.1536, 5.3652, 5.3652], [8.942, 3.5768, 5.3652], [8.942, 5.3652, 3.5768], [7.1536, 3.5768, 7.1536], [7.1536, 5.3652, 8.942], [8.942, 3.5768, 8.942], [8.942, 5.3652, 7.1536], [7.1536, 7.1536, -0.0], [7.1536, 8.942, 1.7884], [8.942, 7.1536, 1.7884], [8.942, 8.942, -0.0], [7.1536, 7.1536, 3.5768], [7.1536, 8.942, 5.3652], [8.942, 7.1536, 5.3652], [8.942, 8.942, 3.5768], [7.1536, 7.1536, 7.1536], [7.1536, 8.942, 8.942], [8.942, 7.1536, 8.942], [8.942, 8.942, 7.1536]]}}, {"cell": "grain with one Cd", "site": "in place of one Cu, 12 neighbours at 2.61 Å and the next at 3.58", "energy_from_the_grain_eV": 0.0, "k_mesh": [6, 6, 6], "energy_eV": -717809.7605286239, "stress_GPa": [[-1.1445, 0.0, -0.0], [0.0, -1.1445, -0.0], [-0.0, -0.0, -1.1445]], "total_site_moment_bohr_magnetons": 0.0, "start_made_by": "relaxation in the learned potential PET-OMat", "start_angstrom": {"symbols": ["Cd", "Cu", "Cu", "Cu", "Cu", "Cu", "Cu", "Cu", "Cu", "Cu", "Cu", "Cu", "Cu", "Cu", "Cu", "Cu", "Cu", "Cu", "Cu", "Cu", "Cu", "Cu", "Cu", "Cu", "Cu", "Cu", "Cu", "Cu", "Cu", "Cu", "Cu", "Cu", "Cu", "Cu", "Cu", "Cu", "Cu", "Cu", "Cu", "Cu", "Cu", "Cu", "Cu", "Cu", "Cu", "Cu", "Cu", "Cu", "Cu", "Cu", "Cu", "Cu", "Cu", "Cu", "Cu", "Cu", "Cu", "Cu", "Cu", "Cu", "Cu", "Cu", "Cu", "Cu", "Cu", "Cu", "Cu", "Cu", "Cu", "Cu", "Cu", "Cu", "Cu", "Cu", "Cu", "Cu", "Cu", "Cu", "Cu", "Cu", "Cu", "Cu", "Cu", "Cu", "Cu", "Cu", "Cu", "Cu", "Cu", "Cu", "Cu", "Cu", "Cu", "Cu", "Cu", "Cu", "Cu", "Cu", "Cu", "Cu", "Cu", "Cu", "Cu", "Cu", "Cu", "Cu", "Cu", "Cu"], "cell": [[10.7304, 0.0, 0.0], [0.0, 10.7304, 0.0], [0.0, 0.0, 10.7304]], "positions": [[0.001142, 0.002503, 0.005775], [0.001142, 1.84815, 1.851422], [1.846788, 0.002503, 1.851422], [1.846788, 1.84815, 0.005775], [0.001142, 0.002503, 3.583504], [0.001142, 1.792919, 5.370975], [1.791557, 0.002503, 5.370975], [1.799076, 1.800437, 3.597041], [0.001142, 0.002503, 7.158446], [0.001142, 1.84815, 8.890528], [1.846788, 0.002503, 8.890528], [1.799076, 1.800437, 7.144909], [0.001142, 3.580232, 0.005775], [0.001142, 5.367703, 1.796191], [1.799076, 3.593769, 1.803709], [1.791557, 5.367703, 0.005775], [0.001142, 3.597178, 3.600449], [0.001142, 5.367703, 5.370975], [1.795131, 3.584862, 5.370975], [1.795131, 5.367703, 3.588134], [0.001142, 3.597178, 7.141501], [0.001142, 5.367703, 8.945759], [1.799076, 3.593769, 8.938241], [1.795131, 5.367703, 7.153817], [0.001142, 7.155174, 0.005775], [0.001142, 8.887256, 1.851422], [1.799076, 7.141637, 1.803709], [1.846788, 8.887256, 0.005775], [0.001142, 7.138229, 3.600449], [0.001142, 8.942487, 5.370975], [1.795131, 7.150545, 5.370975], [1.799076, 8.934969, 3.597041], [0.001142, 7.138229, 7.141501], [0.001142, 8.887256, 8.890528], [1.799076, 7.141637, 8.938241], [1.799076, 8.934969, 7.144909], [3.57887, 0.002503, 0.005775], [3.592407, 1.800437, 1.803709], [5.366342, 0.002503, 1.796191], [5.366342, 1.792919, 0.005775], [3.595816, 0.002503, 3.600449], [3.5835, 1.796492, 5.370975], [5.366342, 0.002503, 5.370975], [5.366342, 1.796492, 3.588134], [3.595816, 0.002503, 7.141501], [3.592407, 1.800437, 8.938241], [5.366342, 0.002503, 8.945759], [5.366342, 1.796492, 7.153817], [3.595816, 3.597178, 0.005775], [3.5835, 5.367703, 1.799764], [5.366342, 3.584862, 1.799764], [5.366342, 5.367703, 0.005775], [3.582967, 3.584329, 3.587601], [3.581894, 5.367703, 5.370975], [5.366342, 3.583255, 5.370975], [5.366342, 5.367703, 3.586527], [3.582967, 3.584329, 7.154349], [3.5835, 5.367703, 8.942186], [5.366342, 3.584862, 8.942186], [5.366342, 5.367703, 7.155423], [3.595816, 7.138229, 0.005775], [3.592407, 8.934969, 1.803709], [5.366342, 7.150545, 1.799764], [5.366342, 8.942487, 0.005775], [3.582967, 7.151077, 3.587601], [3.5835, 8.938914, 5.370975], [5.366342, 7.152151, 5.370975], [5.366342, 8.938914, 3.588134], [3.582967, 7.151077, 7.154349], [3.592407, 8.934969, 8.938241], [5.366342, 7.150545, 8.942186], [5.366342, 8.938914, 7.153817], [7.153813, 0.002503, 0.005775], [7.140276, 1.800437, 1.803709], [8.885895, 0.002503, 1.851422], [8.885895, 1.84815, 0.005775], [7.136867, 0.002503, 3.600449], [7.149183, 1.796492, 5.370975], [8.941126, 0.002503, 5.370975], [8.933607, 1.800437, 3.597041], [7.136867, 0.002503, 7.141501], [7.140276, 1.800437, 8.938241], [8.885895, 0.002503, 8.890528], [8.933607, 1.800437, 7.144909], [7.136867, 3.597178, 0.005775], [7.149183, 5.367703, 1.799764], [8.933607, 3.593769, 1.803709], [8.941126, 5.367703, 0.005775], [7.149716, 3.584329, 3.587601], [7.150789, 5.367703, 5.370975], [8.937552, 3.584862, 5.370975], [8.937552, 5.367703, 3.588134], [7.149716, 3.584329, 7.154349], [7.149183, 5.367703, 8.942186], [8.933607, 3.593769, 8.938241], [8.937552, 5.367703, 7.153817], [7.136867, 7.138229, 0.005775], [7.140276, 8.934969, 1.803709], [8.933607, 7.141637, 1.803709], [8.885895, 8.887256, 0.005775], [7.149716, 7.151077, 3.587601], [7.149183, 8.938914, 5.370975], [8.937552, 7.150545, 5.370975], [8.933607, 8.934969, 3.597041], [7.149716, 7.151077, 7.154349], [7.140276, 8.934969, 8.938241], [8.933607, 7.141637, 8.938241], [8.933607, 8.934969, 7.144909]]}, "relaxed_by_dft_angstrom": {"symbols": ["Cd", "Cu", "Cu", "Cu", "Cu", "Cu", "Cu", "Cu", "Cu", "Cu", "Cu", "Cu", "Cu", "Cu", "Cu", "Cu", "Cu", "Cu", "Cu", "Cu", "Cu", "Cu", "Cu", "Cu", "Cu", "Cu", "Cu", "Cu", "Cu", "Cu", "Cu", "Cu", "Cu", "Cu", "Cu", "Cu", "Cu", "Cu", "Cu", "Cu", "Cu", "Cu", "Cu", "Cu", "Cu", "Cu", "Cu", "Cu", "Cu", "Cu", "Cu", "Cu", "Cu", "Cu", "Cu", "Cu", "Cu", "Cu", "Cu", "Cu", "Cu", "Cu", "Cu", "Cu", "Cu", "Cu", "Cu", "Cu", "Cu", "Cu", "Cu", "Cu", "Cu", "Cu", "Cu", "Cu", "Cu", "Cu", "Cu", "Cu", "Cu", "Cu", "Cu", "Cu", "Cu", "Cu", "Cu", "Cu", "Cu", "Cu", "Cu", "Cu", "Cu", "Cu", "Cu", "Cu", "Cu", "Cu", "Cu", "Cu", "Cu", "Cu", "Cu", "Cu", "Cu", "Cu", "Cu", "Cu"], "cell": [[10.7304, 0.0, 0.0], [0.0, 10.7304, 0.0], [0.0, 0.0, 10.7304]], "positions": [[0.001142, 0.002503, 0.005775], [0.001142, 1.84815, 1.851422], [1.846788, 0.002503, 1.851422], [1.846788, 1.84815, 0.005775], [0.001142, 0.002503, 3.583504], [0.001142, 1.792919, 5.370975], [1.791558, 0.002503, 5.370975], [1.799076, 1.800437, 3.597041], [0.001142, 0.002503, 7.158446], [0.001142, 1.84815, 8.890528], [1.846788, 0.002503, 8.890528], [1.799076, 1.800437, 7.144909], [0.001142, 3.580232, 0.005775], [0.001142, 5.367703, 1.796191], [1.799076, 3.593769, 1.803709], [1.791558, 5.367703, 0.005775], [0.001142, 3.597177, 3.600449], [0.001142, 5.367703, 5.370975], [1.795131, 3.584862, 5.370975], [1.795131, 5.367703, 3.588134], [0.001142, 3.597177, 7.141501], [0.001142, 5.367703, 8.945759], [1.799076, 3.593769, 8.938241], [1.795131, 5.367703, 7.153817], [0.001142, 7.155174, 0.005775], [0.001142, 8.887256, 1.851422], [1.799076, 7.141637, 1.803709], [1.846788, 8.887256, 0.005775], [0.001142, 7.138229, 3.600449], [0.001142, 8.942487, 5.370975], [1.795131, 7.150545, 5.370975], [1.799076, 8.934969, 3.597041], [0.001142, 7.138229, 7.141501], [0.001142, 8.887256, 8.890528], [1.799076, 7.141637, 8.938241], [1.799076, 8.934969, 7.144909], [3.57887, 0.002503, 0.005775], [3.592408, 1.800437, 1.803709], [5.366342, 0.002503, 1.796191], [5.366342, 1.792919, 0.005775], [3.595816, 0.002503, 3.600449], [3.5835, 1.796492, 5.370975], [5.366342, 0.002503, 5.370975], [5.366342, 1.796492, 3.588134], [3.595816, 0.002503, 7.141501], [3.592408, 1.800437, 8.938241], [5.366342, 0.002503, 8.945759], [5.366342, 1.796492, 7.153817], [3.595816, 3.597177, 0.005775], [3.5835, 5.367703, 1.799764], [5.366342, 3.584862, 1.799764], [5.366342, 5.367703, 0.005775], [3.582968, 3.584329, 3.587601], [3.581894, 5.367703, 5.370975], [5.366342, 3.583255, 5.370975], [5.366342, 5.367703, 3.586527], [3.582968, 3.584329, 7.154349], [3.5835, 5.367703, 8.942186], [5.366342, 3.584862, 8.942186], [5.366342, 5.367703, 7.155423], [3.595816, 7.138229, 0.005775], [3.592408, 8.934969, 1.803709], [5.366342, 7.150545, 1.799764], [5.366342, 8.942487, 0.005775], [3.582968, 7.151077, 3.587601], [3.5835, 8.938914, 5.370975], [5.366342, 7.152151, 5.370975], [5.366342, 8.938914, 3.588134], [3.582968, 7.151077, 7.154349], [3.592408, 8.934969, 8.938241], [5.366342, 7.150545, 8.942186], [5.366342, 8.938914, 7.153817], [7.153813, 0.002503, 0.005775], [7.140276, 1.800437, 1.803709], [8.885895, 0.002503, 1.851422], [8.885895, 1.84815, 0.005775], [7.136867, 0.002503, 3.600449], [7.149183, 1.796492, 5.370975], [8.941126, 0.002503, 5.370975], [8.933608, 1.800437, 3.597041], [7.136867, 0.002503, 7.141501], [7.140276, 1.800437, 8.938241], [8.885895, 0.002503, 8.890528], [8.933608, 1.800437, 7.144909], [7.136867, 3.597177, 0.005775], [7.149183, 5.367703, 1.799764], [8.933608, 3.593769, 1.803709], [8.941126, 5.367703, 0.005775], [7.149716, 3.584329, 3.587601], [7.15079, 5.367703, 5.370975], [8.937552, 3.584862, 5.370975], [8.937552, 5.367703, 3.588134], [7.149716, 3.584329, 7.154349], [7.149183, 5.367703, 8.942186], [8.933608, 3.593769, 8.938241], [8.937552, 5.367703, 7.153817], [7.136867, 7.138229, 0.005775], [7.140276, 8.934969, 1.803709], [8.933608, 7.141637, 1.803709], [8.885895, 8.887256, 0.005775], [7.149716, 7.151077, 3.587601], [7.149183, 8.938914, 5.370975], [8.937552, 7.150545, 5.370975], [8.933608, 8.934969, 3.597041], [7.149716, 7.151077, 7.154349], [7.140276, 8.934969, 8.938241], [8.933608, 7.141637, 8.938241], [8.933608, 8.934969, 7.144909]]}}, {"cell": "close-packed stack, pure, with no fault", "dft_version": "0.2.0", "k_mesh": [17, 17, 6], "energy_eV": -159149.63501118048, "stress_GPa": [[0.0188, -0.0, 0.0], [-0.0, 0.0188, -0.0], [0.0, -0.0, -0.026]], "total_site_moment_bohr_magnetons": 0.0, "start_made_by": "the ideal lattice", "start_angstrom": {"symbols": ["Cu", "Cu", "Cu", "Cu", "Cu", "Cu", "Cu", "Cu", "Cu", "Cu", "Cu", "Cu", "Cu", "Cu", "Cu", "Cu", "Cu", "Cu", "Cu", "Cu", "Cu", "Cu", "Cu", "Cu"], "cell": [[5.058642, -0.0, 0.0], [2.529321, 4.380912, 0.0], [0.0, -0.0, 12.391091]], "positions": [[0.0, 0.0, 0.0], [1.26466, 2.190456, 0.0], [2.529321, -0.0, 0.0], [3.793981, 2.190456, 0.0], [1.26466, 0.730152, 2.065182], [2.529321, 2.920608, 2.065182], [3.793981, 0.730152, 2.065182], [5.058642, 2.920608, 2.065182], [2.529321, 1.460304, 4.130364], [3.793981, 3.65076, 4.130364], [5.058642, 1.460304, 4.130364], [6.323302, 3.65076, 4.130364], [3.793981, 2.190456, 6.195546], [2.529321, -0.0, 6.195546], [1.26466, 2.190456, 6.195546], [0.0, -0.0, 6.195546], [5.058642, 2.920608, 8.260728], [3.793981, 0.730152, 8.260728], [2.529321, 2.920608, 8.260728], [1.26466, 0.730152, 8.260728], [6.323302, 3.65076, 10.32591], [5.058642, 1.460304, 10.32591], [3.793981, 3.65076, 10.32591], [2.529321, 1.460304, 10.32591]]}, "relaxed_by_dft_angstrom": {"symbols": ["Cu", "Cu", "Cu", "Cu", "Cu", "Cu", "Cu", "Cu", "Cu", "Cu", "Cu", "Cu", "Cu", "Cu", "Cu", "Cu", "Cu", "Cu", "Cu", "Cu", "Cu", "Cu", "Cu", "Cu"], "cell": [[5.058642, 0.0, 0.0], [2.529321, 4.380912, 0.0], [0.0, 0.0, 12.391091]], "positions": [[-0.0, -0.0, 0.0], [1.26466, 2.190456, 0.0], [2.529321, -0.0, 0.0], [3.793981, 2.190456, 0.0], [1.26466, 0.730152, 2.065182], [2.529321, 2.920608, 2.065182], [3.793981, 0.730152, 2.065182], [5.058642, 2.920608, 2.065182], [2.529321, 1.460304, 4.130364], [3.793981, 3.65076, 4.130364], [5.058642, 1.460304, 4.130364], [6.323302, 3.65076, 4.130364], [3.793981, 2.190456, 6.195546], [2.529321, -0.0, 6.195546], [1.26466, 2.190456, 6.195546], [-0.0, -0.0, 6.195546], [5.058642, 2.920608, 8.260728], [3.793981, 0.730152, 8.260728], [2.529321, 2.920608, 8.260728], [1.26466, 0.730152, 8.260728], [6.323302, 3.65076, 10.32591], [5.058642, 1.460304, 10.32591], [3.793981, 3.65076, 10.32591], [2.529321, 1.460304, 10.32591]]}}, {"cell": "close-packed stack, pure, with a fault", "dft_version": "0.2.0", "k_mesh": [17, 17, 6], "energy_eV": -159149.56436518327, "stress_GPa": [[0.0863, -0.001, 0.0045], [-0.001, 0.0851, -0.0026], [0.0045, -0.0026, -0.3107]], "total_site_moment_bohr_magnetons": 0.0, "start_made_by": "the ideal lattice", "start_angstrom": {"symbols": ["Cu", "Cu", "Cu", "Cu", "Cu", "Cu", "Cu", "Cu", "Cu", "Cu", "Cu", "Cu", "Cu", "Cu", "Cu", "Cu", "Cu", "Cu", "Cu", "Cu", "Cu", "Cu", "Cu", "Cu"], "cell": [[5.058642, -0.0, 0.0], [2.529321, 4.380912, 0.0], [-1.26466, 0.730152, 12.391091]], "positions": [[0.0, 0.0, 0.0], [1.26466, 2.190456, 0.0], [2.529321, -0.0, 0.0], [3.793981, 2.190456, 0.0], [1.26466, 0.730152, 2.065182], [2.529321, 2.920608, 2.065182], [3.793981, 0.730152, 2.065182], [5.058642, 2.920608, 2.065182], [2.529321, 1.460304, 4.130364], [3.793981, 3.65076, 4.130364], [5.058642, 1.460304, 4.130364], [6.323302, 3.65076, 4.130364], [3.793981, 2.190456, 6.195546], [5.058642, 4.380912, 6.195546], [1.26466, 2.190456, 6.195546], [2.529321, 4.380912, 6.195546], [5.058642, 2.920608, 8.260728], [3.793981, 0.730152, 8.260728], [2.529321, 2.920608, 8.260728], [1.26466, 0.730152, 8.260728], [1.26466, 3.65076, 10.32591], [0.0, 1.460304, 10.32591], [3.793981, 3.65076, 10.32591], [2.529321, 1.460304, 10.32591]]}, "relaxed_by_dft_angstrom": {"symbols": ["Cu", "Cu", "Cu", "Cu", "Cu", "Cu", "Cu", "Cu", "Cu", "Cu", "Cu", "Cu", "Cu", "Cu", "Cu", "Cu", "Cu", "Cu", "Cu", "Cu", "Cu", "Cu", "Cu", "Cu"], "cell": [[5.058642, 0.0, 0.0], [2.529321, 4.380912, 0.0], [-1.26466, 0.730152, 12.391091]], "positions": [[2.9e-05, -1.7e-05, 0.003569], [1.264689, 2.190439, 0.003569], [2.52935, -1.7e-05, 0.003569], [3.79401, 2.190439, 0.003569], [1.264682, 0.730139, 2.069665], [2.529342, 2.920595, 2.069665], [3.794003, 0.730139, 2.069665], [5.058663, 2.920595, 2.069665], [2.52933, 1.460299, 4.131481], [3.793991, 3.650755, 4.131481], [5.058651, 1.460299, 4.131481], [6.323312, 3.650755, 4.131481], [3.793972, 2.190461, 6.194429], [5.058632, 4.380917, 6.194429], [1.264651, 2.190461, 6.194429], [2.529311, 4.380917, 6.194429], [5.05862, 2.920621, 8.256245], [3.79396, 0.730165, 8.256245], [2.529299, 2.920621, 8.256245], [1.264639, 0.730165, 8.256245], [1.264631, 3.650777, 10.322341], [-2.9e-05, 1.460321, 10.322341], [3.793952, 3.650777, 10.322341], [2.529292, 1.460321, 10.322341]]}}, {"cell": "close-packed stack, one Cd, with no fault", "k_mesh": [17, 17, 6], "energy_eV": -160785.97967703838, "stress_GPa": [[-0.2427, -0.0, 0.0], [-0.0, -0.2427, 0.0], [0.0, 0.0, 0.1768]], "total_site_moment_bohr_magnetons": 0.0, "start_made_by": "the ideal lattice", "start_angstrom": {"symbols": ["Cd", "Cu", "Cu", "Cu", "Cu", "Cu", "Cu", "Cu", "Cu", "Cu", "Cu", "Cu", "Cu", "Cu", "Cu", "Cu", "Cu", "Cu", "Cu", "Cu", "Cu", "Cu", "Cu", "Cu"], "cell": [[5.109554, -0.0, -0.0], [2.554777, 4.425003, -0.0], [0.0, 0.0, 12.515799]], "positions": [[0.0, 0.0, 0.0], [1.277388, 2.212502, -0.0], [2.554777, -0.0, -0.0], [3.832165, 2.212502, -0.0], [1.277388, 0.737501, 2.085967], [2.554777, 2.950002, 2.085967], [3.832165, 0.737501, 2.085967], [5.109554, 2.950002, 2.085967], [2.554777, 1.475001, 4.171933], [3.832165, 3.687503, 4.171933], [5.109554, 1.475001, 4.171933], [6.386942, 3.687503, 4.171933], [3.832165, 2.212502, 6.2579], [2.554777, 0.0, 6.2579], [1.277388, 2.212502, 6.2579], [0.0, 0.0, 6.2579], [5.109554, 2.950002, 8.343866], [3.832165, 0.737501, 8.343866], [2.554777, 2.950002, 8.343866], [1.277388, 0.737501, 8.343866], [6.386942, 3.687503, 10.429833], [5.109554, 1.475001, 10.429833], [3.832165, 3.687503, 10.429833], [2.554777, 1.475001, 10.429833]]}, "relaxed_by_dft_angstrom": {"symbols": ["Cd", "Cu", "Cu", "Cu", "Cu", "Cu", "Cu", "Cu", "Cu", "Cu", "Cu", "Cu", "Cu", "Cu", "Cu", "Cu", "Cu", "Cu", "Cu", "Cu", "Cu", "Cu", "Cu", "Cu"], "cell": [[5.109554, 0.0, 0.0], [2.554777, 4.425003, 0.0], [0.0, 0.0, 12.515799]], "positions": [[-0.0, 0.0, 0.0], [1.277388, 2.212502, 0.0], [2.554777, 0.0, 0.0], [3.832165, 2.212502, 0.0], [1.301909, 0.751658, 2.171552], [2.554777, 2.921689, 2.171552], [3.807645, 0.751658, 2.171552], [5.109554, 2.950002, 2.09898], [2.554777, 1.475001, 4.226805], [3.835682, 3.685473, 4.198848], [5.109554, 1.479062, 4.198848], [6.383426, 3.685473, 4.198848], [3.832165, 2.212502, 6.2579], [2.554777, 0.0, 6.2579], [1.277388, 2.212502, 6.2579], [-0.0, 0.0, 6.2579], [5.109554, 2.950002, 8.288994], [3.828649, 0.739531, 8.316951], [2.554777, 2.945942, 8.316951], [1.280905, 0.739531, 8.316951], [6.362422, 3.673346, 10.344248], [5.109554, 1.503315, 10.344248], [3.856686, 3.673346, 10.344248], [2.554777, 1.475001, 10.41682]]}}, {"cell": "close-packed stack, one Cd in layer 1 from a fault", "k_mesh": [17, 17, 6], "energy_eV": -160785.94522724499, "stress_GPa": [[-0.1598, -0.0007, 0.0123], [-0.0007, -0.1606, -0.0071], [0.0123, -0.0071, 0.0153]], "total_site_moment_bohr_magnetons": 0.0, "start_made_by": "the ideal lattice", "start_angstrom": {"symbols": ["Cd", "Cu", "Cu", "Cu", "Cu", "Cu", "Cu", "Cu", "Cu", "Cu", "Cu", "Cu", "Cu", "Cu", "Cu", "Cu", "Cu", "Cu", "Cu", "Cu", "Cu", "Cu", "Cu", "Cu"], "cell": [[5.109554, -0.0, -0.0], [2.554777, 4.425003, -0.0], [-1.277388, 0.737501, 12.515799]], "positions": [[0.0, 0.0, 0.0], [1.277388, 2.212502, -0.0], [2.554777, -0.0, -0.0], [3.832165, 2.212502, -0.0], [1.277388, 0.737501, 2.085967], [2.554777, 2.950002, 2.085967], [3.832165, 0.737501, 2.085967], [5.109554, 2.950002, 2.085967], [2.554777, 1.475001, 4.171933], [3.832165, 3.687503, 4.171933], [5.109554, 1.475001, 4.171933], [6.386942, 3.687503, 4.171933], [3.832165, 2.212502, 6.2579], [5.109554, 4.425003, 6.2579], [1.277388, 2.212502, 6.2579], [2.554777, 4.425003, 6.2579], [5.109554, 2.950002, 8.343866], [3.832165, 0.737501, 8.343866], [2.554777, 2.950002, 8.343866], [1.277388, 0.737501, 8.343866], [1.277388, 3.687503, 10.429833], [-0.0, 1.475001, 10.429833], [3.832165, 3.687503, 10.429833], [2.554777, 1.475001, 10.429833]]}, "relaxed_by_dft_angstrom": {"symbols": ["Cd", "Cu", "Cu", "Cu", "Cu", "Cu", "Cu", "Cu", "Cu", "Cu", "Cu", "Cu", "Cu", "Cu", "Cu", "Cu", "Cu", "Cu", "Cu", "Cu", "Cu", "Cu", "Cu", "Cu"], "cell": [[5.109554, 0.0, 0.0], [2.554777, 4.425003, 0.0], [-1.277388, 0.737501, 12.515799]], "positions": [[-0.000405, 0.000234, 0.001669], [1.284913, 2.208157, 0.003644], [2.554569, 0.008986, 0.003585], [3.82428, 2.208188, 0.003585], [1.301661, 0.751639, 2.176226], [2.554669, 2.921912, 2.176226], [3.807878, 0.751523, 2.177052], [5.109593, 2.94998, 2.096819], [2.55424, 1.475311, 4.229521], [3.837267, 3.684557, 4.19711], [5.109984, 1.481045, 4.198524], [6.381924, 3.684108, 4.198524], [3.83467, 2.213944, 6.25859], [5.109557, 4.422113, 6.25859], [1.27498, 2.213892, 6.263034], [2.554859, 4.424956, 6.248773], [5.103006, 2.953783, 8.309695], [3.832889, 0.737083, 8.306133], [2.561149, 2.954481, 8.30594], [1.276696, 0.729743, 8.30594], [1.27791, 3.661078, 10.341302], [0.023145, 1.487762, 10.341302], [3.832164, 3.687504, 10.416195], [2.532153, 1.488064, 10.340015]]}}, {"cell": "close-packed stack, one Cd in layer 2 from a fault", "k_mesh": [17, 17, 6], "energy_eV": -160785.9179456128, "stress_GPa": [[-0.1746, -0.0004, 0.0134], [-0.0004, -0.1751, -0.0077], [0.0134, -0.0077, -0.0497]], "total_site_moment_bohr_magnetons": 0.0, "start_made_by": "the ideal lattice", "start_angstrom": {"symbols": ["Cu", "Cu", "Cu", "Cu", "Cd", "Cu", "Cu", "Cu", "Cu", "Cu", "Cu", "Cu", "Cu", "Cu", "Cu", "Cu", "Cu", "Cu", "Cu", "Cu", "Cu", "Cu", "Cu", "Cu"], "cell": [[5.109554, -0.0, -0.0], [2.554777, 4.425003, -0.0], [-1.277388, 0.737501, 12.515799]], "positions": [[0.0, 0.0, 0.0], [1.277388, 2.212502, -0.0], [2.554777, -0.0, -0.0], [3.832165, 2.212502, -0.0], [1.277388, 0.737501, 2.085967], [2.554777, 2.950002, 2.085967], [3.832165, 0.737501, 2.085967], [5.109554, 2.950002, 2.085967], [2.554777, 1.475001, 4.171933], [3.832165, 3.687503, 4.171933], [5.109554, 1.475001, 4.171933], [6.386942, 3.687503, 4.171933], [3.832165, 2.212502, 6.2579], [5.109554, 4.425003, 6.2579], [1.277388, 2.212502, 6.2579], [2.554777, 4.425003, 6.2579], [5.109554, 2.950002, 8.343866], [3.832165, 0.737501, 8.343866], [2.554777, 2.950002, 8.343866], [1.277388, 0.737501, 8.343866], [1.277388, 3.687503, 10.429833], [-0.0, 1.475001, 10.429833], [3.832165, 3.687503, 10.429833], [2.554777, 1.475001, 10.429833]]}, "relaxed_by_dft_angstrom": {"symbols": ["Cu", "Cu", "Cu", "Cu", "Cd", "Cu", "Cu", "Cu", "Cu", "Cu", "Cu", "Cu", "Cu", "Cu", "Cu", "Cu", "Cu", "Cu", "Cu", "Cu", "Cu", "Cu", "Cu", "Cu"], "cell": [[5.109554, 0.0, 0.0], [2.554777, 4.425003, 0.0], [-1.277388, 0.737501, 12.515799]], "positions": [[-0.023809, -0.013267, -0.082265], [1.276973, 2.239754, -0.082265], [2.578361, -0.013617, -0.082632], [3.832222, 2.212469, -0.010962], [1.277537, 0.737415, 2.08876], [2.555275, 2.949714, 2.090013], [3.832242, 0.738058, 2.089913], [5.109109, 2.949656, 2.089913], [2.579252, 1.48916, 4.259773], [3.832141, 3.659227, 4.259773], [5.084923, 1.489222, 4.259289], [6.386822, 3.687572, 4.183077], [3.832495, 2.212311, 6.312922], [5.114176, 4.422335, 6.283296], [1.277017, 2.217761, 6.282224], [2.550036, 4.422695, 6.282224], [5.112158, 2.951311, 8.343387], [3.832334, 0.734591, 8.343387], [2.552228, 2.951474, 8.339741], [1.277282, 0.737562, 8.334114], [1.283666, 3.683879, 10.396035], [0.000634, 1.474635, 10.394141], [3.826307, 3.684593, 10.392069], [2.554368, 1.48153, 10.392069]]}}, {"cell": "close-packed stack, one Cd in layer 3 from a fault", "k_mesh": [17, 17, 6], "energy_eV": -160785.9063511745, "stress_GPa": [[-0.1766, -0.0019, 0.0128], [-0.0019, -0.1787, -0.0074], [0.0128, -0.0074, -0.0854]], "total_site_moment_bohr_magnetons": 0.0, "start_made_by": "the ideal lattice", "start_angstrom": {"symbols": ["Cu", "Cu", "Cu", "Cu", "Cu", "Cu", "Cu", "Cu", "Cd", "Cu", "Cu", "Cu", "Cu", "Cu", "Cu", "Cu", "Cu", "Cu", "Cu", "Cu", "Cu", "Cu", "Cu", "Cu"], "cell": [[5.109554, -0.0, -0.0], [2.554777, 4.425003, -0.0], [-1.277388, 0.737501, 12.515799]], "positions": [[0.0, 0.0, 0.0], [1.277388, 2.212502, -0.0], [2.554777, -0.0, -0.0], [3.832165, 2.212502, -0.0], [1.277388, 0.737501, 2.085967], [2.554777, 2.950002, 2.085967], [3.832165, 0.737501, 2.085967], [5.109554, 2.950002, 2.085967], [2.554777, 1.475001, 4.171933], [3.832165, 3.687503, 4.171933], [5.109554, 1.475001, 4.171933], [6.386942, 3.687503, 4.171933], [3.832165, 2.212502, 6.2579], [5.109554, 4.425003, 6.2579], [1.277388, 2.212502, 6.2579], [2.554777, 4.425003, 6.2579], [5.109554, 2.950002, 8.343866], [3.832165, 0.737501, 8.343866], [2.554777, 2.950002, 8.343866], [1.277388, 0.737501, 8.343866], [1.277388, 3.687503, 10.429833], [-0.0, 1.475001, 10.429833], [3.832165, 3.687503, 10.429833], [2.554777, 1.475001, 10.429833]]}, "relaxed_by_dft_angstrom": {"symbols": ["Cu", "Cu", "Cu", "Cu", "Cu", "Cu", "Cu", "Cu", "Cd", "Cu", "Cu", "Cu", "Cu", "Cu", "Cu", "Cu", "Cu", "Cu", "Cu", "Cu", "Cu", "Cu", "Cu", "Cu"], "cell": [[5.109554, 0.0, 0.0], [2.554777, 4.425003, 0.0], [-1.277388, 0.737501, 12.515799]], "positions": [[-0.000635, 0.000366, -0.053292], [1.274232, 2.214323, -0.021785], [2.555451, -0.003217, -0.021943], [3.835288, 2.213525, -0.021943], [1.252284, 0.723046, 2.005238], [2.554743, 2.97897, 2.005238], [3.857287, 0.722997, 2.005655], [5.10961, 2.94997, 2.078404], [2.554683, 1.475056, 4.173931], [3.832199, 3.687483, 4.173235], [5.109513, 1.475111, 4.173477], [6.386827, 3.687483, 4.173477], [3.857153, 2.22694, 6.34308], [5.109543, 4.396144, 6.34308], [1.252393, 2.226933, 6.34291], [2.554865, 4.424952, 6.269029], [5.109461, 2.950056, 8.395934], [3.836247, 0.735144, 8.364171], [2.554934, 2.954665, 8.3645], [1.273429, 0.735033, 8.3645], [1.279352, 3.686472, 10.426115], [0.001875, 1.473816, 10.426115], [3.830137, 3.688674, 10.430564], [2.552877, 1.476098, 10.418306]]}}], "run_times": ["r²SCAN equation of state in the DFT code (1 atoms): 16 s on 16 vCPUs (Intel Xeon).", "vibrations with the learned potential PET-OMat (108 atoms): 66 s on 16 vCPUs (Intel Xeon).", "search for sites, and vibrations, with the learned potential PET-OMat (108 atoms): 73 s on 16 vCPUs (Intel Xeon).", "r²SCAN relaxation, 4 runs (24 to 108 atoms): 39 to 93 s each on 16 vCPUs (AMD EPYC).", "r²SCAN relaxation, 4 runs (24 atoms): 69 to 375 s each on 60 vCPUs (AMD EPYC, Intel Xeon).", "search for states of lower symmetry with the learned potential PET-OMat (24 atoms): 20 s on 16 vCPUs (Intel Xeon)."]}